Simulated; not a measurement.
{"formula": "Cr2USe6", "space_group": "C2/m", "property": "electric field gradients and quadrupole couplings", "method": {"name": "r²SCAN+rVV10", "program": "dft", "known_error": "In our tests on 74 crystals, none a known magnet or with a U, 83 quadrupole couplings lay typically 10% from the measured ones, but small ones can be far off, and in four salts with nearly degenerate d orbitals Fe's Mössbauer splittings were mostly 1.6 to 3 times too large."}, "notes": ["The gradients are for atoms at rest. Vzz is the tensor's principal value of largest size. A coupling is the size of eQVzz/h, for the isotope's tabulated quadrupole moment Q (Stone, IAEA, INDC(NDS)-0833, 2021). A site's number counts its element's sites in the structure's order.", "Spin–orbit coupling is left out, which can move the gradients at and beside U. In our tests it moved some heavy elements' by next to nothing, and Bi's in Bi₂Se₃ by over half.", "The gradients are those of the magnetic state, whose order, uneven filling of the orbitals or slight distortion can give a site a gradient or an asymmetry that the structure's symmetry forbids. Where it makes a site's atoms differ, the largest is given. An NQR line leaves out the hyperfine field of that order, which would split it.", "The remaining notes are on the crystal's structure and ground state.", "A partly filled 5f shell has several states in r²SCAN, and a calculation can end in one that is up to 0.1 eV per atom above the lowest, with another gap and another ranking of the magnetic orders.", "The ground state's moments on uranium are the spins alone, without the orbital moments that spin–orbit coupling brings. The real moments on uranium, and their order, may be quite different, or they may vanish.", "r²SCAN puts the filled 5f levels of uranium too high and the empty ones too low, which can close a gap, and then makes its magnetic order unreliable.", "Without a U, r²SCAN+rVV10 can turn an insulating sulfide or selenide with moments into a metal, as r²SCAN did GaV₄S₈ in our tests, though most such metals had no gap in HSE06 either.", "r²SCAN+rVV10 can give a metal moments that are too large, or that the real one lacks, and can choose the wrong order."], "caution": "Some of these results are doubtful; see the notes after them.", "structure": {"cell": {"a": 13.747, "b": 3.801, "c": 8.516, "beta": 105.7}, "sites": [["Cr", "4i", 0.3316, 0, 0.6635], ["U", "2a", 0, 0, 0], ["Se", "4i", 0.1985, 0, 0.1489], ["Se", "4i", 0.1506, 0, 0.52], ["Se", "4i", 0.5251, 0, 0.7815]], "relaxed_in": "r²SCAN+rVV10", "starting_structure": "a calculated one from the Alexandria database"}, "values": {"sites": {"Cr": {"Vzz_1e21_V_per_m2": 1.26, "asymmetry": 0.22, "Vzz_axis": "along c", "isotope": "53Cr", "quadrupole_coupling_size_MHz": 4.58, "highest_NQR_line_MHz": 2.31}, "U": {"Vzz_1e21_V_per_m2": null}, "Se1": {"Vzz_1e21_V_per_m2": -10.0, "asymmetry": 0.0}, "Se2": {"Vzz_1e21_V_per_m2": 5.34, "asymmetry": 0.49}, "Se3": {"Vzz_1e21_V_per_m2": 9.06, "asymmetry": 0.23}}}, "ground_state": {"method": "r²SCAN+rVV10", "program": "dft", "energy_above_hull_meV_per_atom": 96, "magnetic_order": "ferromagnetic", "kind_of_order_is_decided_in_this_method": false}, "notes_on_the_results": {"notes": ["In 10²¹ V/m², Vzz comes out as +6.34 (asymmetry 0.90) at U. That isn't given as a value, since the f shell may be partly filled, and this calculation can't be relied on for which of its orbitals are filled.", "By Löwdin's projections, Cr's d orbitals hold 4.78 electrons, and dxy + dx²−y² − (dxz + dyz)/2 − dz² is +0.03, with z along the axis of Vzz. These counts move charge from anions to cations, so they compare only between sites with like neighbours, and to about 0.03 electron. A positive imbalance makes Vzz more positive, but uneven p orbitals, which aren't counted, often outweigh it.", "At Se1, Se2 and Se3, a coarser mesh of k-points may change the gradient by up to a quarter, or by 0.04 × 10²¹ V/m² where it is small.", "Where the asymmetry is near 1, Vzz's sign and axis say little.", "The remaining notes are on the crystal's structure and ground state.", "The crystal's relaxation moved far from the starting structure.", "The magnetic order is undecided, since the lowest states are too close to rank with confidence."]}, "run_times": {"this_property": ["r²SCAN+rVV10 single point with electric field gradients, 2 runs (9 atoms, spin-polarised): 2.9 min (972 k-points) and 5.0 min (1,800 k-points) on 16 vCPUs (Intel Xeon).", "r²SCAN+rVV10 single point (9 atoms, 480 k-points, spin-polarised): 1.7 min on 16 vCPUs (Intel Xeon).", "Together these used 2.6 vCPU-hours."]}}